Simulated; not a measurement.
{"formula": "K2NpW3O12", "space_group": "R-3m", "property": "effective masses", "method": {"name": "r²SCAN without spin–orbit coupling or phonons, as the bare bands' conductivity masses, averaged over each edge's carriers at 300 K", "program": "The DFT code and BoltzTraP2 26.3.1"}, "notes": ["A carrier's mass is the harmonic mean over directions.", "The distance to the next band is the least at one k-point, among the states within 0.1 eV of the edge.", "The masses are averaged over magnetic domains.", "The moments are held in their order, which a real crystal may have lost at 300 K. Another order, even of nearly the same energy, can halve or double a heavy mass.", "In reality an actinide's 5f bands are much changed by spin–orbit coupling and by correlation, which are left out, so the figures for any edge that is made of them are only a rough guide.", "The remaining notes are on the crystal's structure and ground state.", "A partly filled 5f shell has several states in r²SCAN, and a calculation can end in one that is up to 0.1 eV per atom above the lowest, with another gap and another ranking of the magnetic orders.", "The ground state's moments on neptunium are the spins alone, without the orbital moments that spin–orbit coupling brings. The real moments on neptunium, and their order, may be quite different, or they may vanish.", "r²SCAN puts the filled 5f levels of neptunium too high and the empty ones too low, so the real gap may be much wider than r²SCAN's, as it was by 1.5 to 2 eV in our tests of three dioxides.", "r²SCAN can choose the wrong magnetic order, or give one to a crystal that really has none."], "caution": "Some of these results are doubtful; see the notes after them.", "values": {"electron_mass_mₑ": 1.4, "electron_masses_by_direction_mₑ": {"in the ab plane": 1.6, "along c": 1.1}, "electron_density_of_states_mass_mₑ": 0.91, "effective_density_of_conduction_states_at_300_K_per_cm3": 2.2e+19, "distance_to_the_next_conduction_band_of_its_spin_eV": 0.02, "hole_mass_mₑ": 4.1, "hole_masses_by_direction_mₑ": {"in the ab plane": 8.0, "along c": 2.1}, "hole_density_of_states_mass_mₑ": 4.1, "effective_density_of_valence_states_at_300_K_per_cm3": 2e+20, "distance_to_the_next_valence_band_of_its_spin_eV": 0.02}, "structure": {"cell": {"a": 7.379, "c": 18.753}, "sites": [["K", "6c", 0, 0, 0.3376], ["Np", "3a", 0, 0, 0], ["W", "9d", 0.5, 0, 0.5], ["O", "18h", 0.1203, 0.8797, 0.179], ["O", "18h", 0.1428, 0.8572, 0.9329]], "relaxed_in": "r²SCAN", "starting_structure": "a calculated one from the Alexandria database"}, "ground_state": {"method": "r²SCAN", "program": "dft", "energy_above_hull_meV_per_atom": 75, "magnetic_order": "antiferromagnetic"}, "notes_on_the_results": {"notes": ["The gap of these bands, 0.71 eV, is well under HSE06's, 2.36, so their edges may be other states than the real ones, or have other shapes.", "The magnetic cell is twice as large as the crystal's primitive cell. That folds the bands, so the next band can be the same one, brought from another wavevector."], "on_the_method": {"known_error": "We have no test on magnets or on bands as narrow as its holes', whose masses depend strongly on the functional, and whose real carriers often hop as small polarons."}}, "run_times": {"this_property": ["r²SCAN single point with band energies, 3 runs (36 atoms, 150 k-points, spin-polarised): from 4.7 min (bands at 33 k-points) to 12 min (bands at 254 k-points) on 32 vCPUs, summing to 24 min.", "r²SCAN single point with band energies, 3 runs (36 atoms, 150 k-points, spin-polarised): from 14 min to 16 min (both of those: bands at 320 k-points) on 16 vCPUs (Intel Xeon), summing to 45 min.", "BoltzTraP2, band interpolation and Boltzmann transport (36 atoms, 16 bands, 480 irreducible k-points): 4 s on 4 vCPUs (Intel Xeon).", "Together these used 25 vCPU-hours."]}}